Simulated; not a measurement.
{"material": "amorphous Co₄₄Fe₃₈Ta₁₁Zr₇", "nominal_atomic_percent": {"Co": 44.0, "Fe": 38.0, "Ta": 11.0, "Zr": 7.0}, "how_its_cells_were_made": "The learned potential PET-OMat-S 1.0 cooled 4 melts of about 100 atoms (starting temperature 1900 to 2000 K) at 15 to 130 K/ps, with its pressure corrected to DFT's, to 45% of their starting temperature, and then to 300 K in a few ps. VASP, in r²SCAN at one k-point, with collinear spin from a ferromagnetic start, then relaxed each glass's atoms and volume at 0 K. So fast a quench leaves more disorder than a real glass has, and the composition may really crystallise or unmix.", "cell": "Number 3 of 4. One cell's values scatter about the glass's.", "atoms_in_the_cell": {"Co": 43, "Fe": 37, "Ta": 11, "Zr": 7}, "structure": {"method": "A learned potential's quench, relaxed in r²SCAN by VASP.", "cubic_cell_side_angstrom": 10.815, "positions_angstrom": {"Co": [[2.12, 9.22, 1.15], [3.48, 0.8, 8.73], [4.87, 1.26, 4.92], [6.5, 4.39, 9.62], [10.55, 6.8, 3.42], [1.81, 5.27, 3.99], [6.08, 10.66, 3.29], [6.53, 2.83, 5.91], [4.43, 3.34, 1.72], [7.75, 9.35, 4.97], [5.96, 2.51, 8.35], [9.11, 6.16, 1.28], [4.85, 9.44, 7.92], [1.15, 0.17, 9.86], [7.48, 0.87, 5.0], [6.81, 7.08, 1.65], [0.72, 5.27, 1.64], [0.5, 3.23, 0.2], [6.22, 5.52, 5.0], [7.57, 2.32, 10.34], [8.02, 5.46, 3.16], [1.54, 6.69, 7.87], [1.07, 2.98, 5.48], [10.6, 1.35, 1.42], [3.41, 8.38, 6.14], [0.95, 5.35, 9.94], [8.36, 0.05, 0.13], [10.35, 6.44, 6.23], [4.01, 6.85, 4.26], [2.71, 4.15, 0.25], [5.65, 5.41, 2.75], [1.88, 4.99, 6.26], [6.03, 2.48, 3.29], [2.21, 9.61, 7.91], [9.47, 10.6, 6.22], [5.75, 1.36, 1.16], [3.89, 5.99, 6.61], [7.26, 9.98, 7.18], [5.41, 8.12, 10.49], [5.49, 9.8, 5.45], [8.12, 3.51, 8.05], [8.24, 4.66, 5.9], [8.7, 8.17, 6.95]], "Fe": [[8.33, 6.89, 4.94], [0.15, 7.57, 0.99], [8.06, 3.24, 3.95], [5.45, 6.41, 8.85], [0.64, 9.03, 3.06], [3.94, 1.34, 2.83], [9.64, 3.48, 2.0], [3.24, 5.0, 8.84], [2.41, 1.42, 4.63], [1.52, 7.37, 5.14], [1.12, 8.56, 9.67], [3.47, 0.04, 6.38], [8.07, 1.19, 8.01], [3.54, 7.64, 8.44], [9.17, 2.4, 6.12], [6.14, 8.02, 3.72], [7.18, 8.28, 8.81], [8.33, 8.52, 0.06], [4.7, 2.91, 10.19], [1.64, 0.29, 2.53], [4.32, 10.16, 1.35], [7.41, 6.36, 10.38], [9.98, 1.65, 9.87], [6.99, 3.91, 1.32], [5.03, 5.45, 0.36], [10.03, 8.64, 4.97], [2.09, 7.28, 2.64], [0.22, 8.61, 7.22], [7.91, 5.88, 7.86], [6.54, 9.53, 1.37], [3.41, 9.57, 10.02], [5.63, 0.76, 7.04], [10.59, 9.98, 0.66], [3.28, 5.34, 2.22], [5.83, 4.66, 7.22], [4.47, 7.67, 1.85], [1.89, 2.79, 9.23]], "Ta": [[6.03, 7.53, 6.46], [2.91, 1.34, 0.41], [2.74, 6.86, 0.03], [9.47, 9.97, 8.84], [10.3, 4.47, 4.4], [10.3, 1.25, 4.09], [1.61, 3.02, 2.66], [3.55, 9.46, 3.75], [9.14, 4.34, 10.36], [8.07, 1.32, 2.23], [1.27, 10.07, 5.31]], "Zr": [[10.7, 4.22, 7.73], [9.86, 7.02, 9.19], [3.54, 2.8, 7.09], [8.78, 8.94, 2.64], [0.67, 1.12, 7.38], [5.99, 0.08, 9.74], [4.11, 3.94, 4.46]]}}, "density": {"method": "The volume that VASP's r²SCAN gave after the learned potential's quench.", "known_error": "Against 31 measured amorphous metals it was 3% high on average, and its root-mean-square error in a change was 9%.", "g_per_cm3": 9.49}}